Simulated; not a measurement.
{"formula": "Rb2NaHoF6", "space_group": "I4/m", "property": "point defect", "of": {"defect": "Na on Rb's site"}, "method": {"name": "r²SCAN supercell at one k-point, searched from several starting structures in PBEsol, corrected for its size, and set against HSE06's band edges", "program": "VASP 6.6.1, with our DFT code for the band edges and the permittivity, and pydefect 0.10.1 for the correction", "known_error": "This sort of defect wasn't checked systematically, but donors' levels deeper than 0.1 eV were 0.4 eV from measured ones on average, and anion vacancies' 0.6 eV, and localised holes were up to 0.8 eV too deep; formation energies were 0.5 eV off for Schottky and Frenkel pairs, nearly all in halides, and a like calculation of neutral oxygen vacancies was 0.8 eV off."}, "notes": ["Charges from +2 to −2 were calculated, in a supercell of 60 atoms whose images lie 10.8 Å apart. There, at one mean-value k-point, away from Γ, VASP relaxed 21 defect structures with PBEsol, and then, with r²SCAN, the best at each charge that the defect held. A relaxation stops, often at its first step in the second functional, once it is predicted to gain under 4 meV more in the first or 8 meV in the second, and that gain is counted. One that runs out of steps may have up to 50 meV left. The size correction (after Kumagai and Oba) uses a static permittivity of 8.1 to 9.1 by axis.", "Aligned by the mean electrostatic potential, HSE06's valence-band top lies 1.04 eV below r²SCAN's, and its conduction-band bottom 0.18 eV above r²SCAN's, whose gap is 7.67 eV with the supercell's settings. The 4f electrons of Ho are held in the core, so any band edge, level or trapping that they would bring is left out. Unless it is said below, a deep level stays put while those edges move, so its depth changes by that edge's shift.", "An electron that might trap itself beside it wasn't sought. Only the nearest neighbours are listed, so longer bonds may be left out. HSE06 often makes so wide a gap too narrow, by a few tenths of an eV or, in the widest, by over 2 eV, so levels may lie further from one edge or both than is given, and one just inside the true gap may be missed. The edges' error also passes into the formation energies of charged states, and of those with a shallow or localised carrier.", "The remaining notes are on the crystal's structure and ground state.", "Ho is calculated as trivalent, with its 4f electrons held in the core, so their moment and levels are left out. Its PAW file is pslibrary's, regenerated with an added f projector that was set by agreement with VASP.", "The gap in r²SCAN is usually too narrow, but the 4f levels that are left out, above all Pr's and Tb's, can really lie inside a wide gap, and make the real one narrower still."], "caution": "Some of these results are doubtful; see the notes after them.", "values": {"host_band_gap_eV": 8.89, "stable_charges": [1, 0, -1], "transition_levels": [{"charges": "+1/0", "above_valence_band_eV": 2.12, "below_conduction_band_eV": 6.77, "kind": "hole localised at the defect"}, {"charges": "0/-1", "above_valence_band_eV": 8.57, "below_conduction_band_eV": 0.32}], "formation_energy_with_fermi_level_at_valence_band_top_eV": {"+1": -1.27, "0": 0.85, "-1": 9.42, "-2": 18.45}, "formation_energy_with_fermi_level_in_mid_gap_eV": 0.85, "growth_for_these_energies": {"favours_the_defect": "most", "chemical_potentials_from_elements_at_0_K_eV": {"Na": -4.81, "Rb": -4.8}, "in_equilibrium_with": ["solid NaF from the Materials Project", "solid NaHoF₄ (structure by analogy)"]}, "opposite_growth": {"chemical_potentials_from_elements_at_0_K_eV": {"Na": -4.91, "Rb": -4.65}, "in_equilibrium_with": ["solid Rb₃HoF₆ from Alexandria"], "adds_to_formation_energy_eV": 0.24}, "unpaired_electrons": {"+1": 1, "0": 0, "-1": 1}, "capture_of_a_carrier": {"charge_before": 1, "captures": "electron", "zero_phonon_line_eV": 6.77, "relaxation_energy_eV": 3.14, "mean_phonon_energy_meV": null, "huang_rhys_factor": null, "classical_barrier_to_nonradiative_capture_eV": null, "emission_peak_if_radiative_eV": 3.63, "emission_width_at_300_K_eV": 1.06}}, "structure": {"cell": {"a": 6.21, "c": 8.842}, "sites": [["Rb", "4d", 0, 0.5, 0.25], ["Na", "2a", 0, 0, 0], ["Ho", "2b", 0, 0, 0.5], ["F", "4e", 0, 0, 0.2569], ["F", "8h", 0.2311, 0.2824, 0]], "relaxed_in": "r²SCAN", "starting_structure": "a calculated one from the Materials Project"}, "ground_state": {"method": "r²SCAN", "program": "our DFT code", "energy_above_hull_meV_per_atom": 0, "magnetic_order_without_4f_moments": "none"}, "notes_on_the_results": {"notes": ["At the level (+1/0) the hole is localised on a pair of F that were 3.14 Å apart. Its energy is taken from the orbital that it empties, in the distorted cell with that orbital filled, since r²SCAN would spread it out, and moves with the valence-band top from r²SCAN to HSE06.", "At a charge of 0, it has 6 F at 2.27 to 3.44 Å, where Rb had 12 F at 2.96 to 3.28 Å (of which 6 F are now 3.17 to 4.11 Å away), and lies 1.0 Å off the site. At a charge of −1, with one unpaired electron and 39% of the atoms' spin on one Na and one Ho, it has 4 F at 2.28 to 3.35 Å, where Rb had 12 F at 2.96 to 3.28 Å (of which 8 F are now 3.29 to 4.24 Å away), and lies 0.8 Å off the site. At a charge of +1 the defect has the localised hole. It is shared by two F, which close from 3.14 to 1.99 Å and hold 52% and 46% of its orbital.", "At a charge of −2 it or the atoms near it can rearrange, but the best such structure that was found misses being stable by 0.14 eV where it comes nearest: it has 12 F at 3.23 to 3.60 Å, 4 Ho at 3.65 to 3.76 Å and 4 Na at 3.75 to 3.89 Å, where Rb had 12 F at 2.96 to 3.28 Å, 4 Na at 3.81 Å and 4 Ho at 3.81 Å.", "At a charge of +1 the defect can capture an electron from the conduction-band bottom, which frees 6.77 eV. The atoms then rearrange, by 10.6 amu^½ Å in mass-weighted distance, and give 3.14 eV to phonons, so the emission peaks at 3.63 eV. Of that relaxation, 0.66 eV is the correction for the cell's size, mostly for the ions' polarisation beyond it. The motion and its forces are only those within the cell. An atom moves by 1.5 Å or more, so that distance is too long if a like site lies nearer. By the forces that set off that motion, the phonons' mean energy is 45 meV, and so the Huang–Rhys factor is 70. That makes the band 0.88 eV wide at half its height in the cold, and 1.06 eV at 300 K. The two states' parabolas cross 1.0 eV up, which is the classical barrier to capture without light. Any error in HSE06's gap passes into these energies. One pair of parabolas doesn't describe so long a move, so the phonons' energy, the Huang–Rhys factor and the barrier can't be trusted. In our tests in GaN, this method's emission peaks were 0.15 to 0.9 eV too low.", "By this method a hole also traps itself in the perfect crystal, by 1.89 eV, so no more than the rest of its depth binds it to the defect.", "With the Fermi level at the valence-band top, the formation energy is 0.24 eV at a charge of +2. By these runs that charge is never stable, and in a larger cell the defect may not keep it.", "F₂ is taken as no richer than at 1000 K and 1 bar, and all else is at 0 K. With the Fermi level less than 1.27 eV above the valence-band top its energy is below zero, so it would form until it had pushed the Fermi level back."]}, "run_times": {"this_property": ["Our DFT code, r²SCAN single point (10 atoms, 4×4×4 k-mesh): 11 s on 4 vCPUs (Intel Xeon).", "Our DFT code, HSE06 single point with band energies (10 atoms, 3×3×3 k-mesh, bands at 3 k-points): 26 s on 16 vCPUs (Intel Xeon).", "Our DFT code, r²SCAN single point with band energies (10 atoms, 5×5×5 k-mesh, bands at 4 k-points): 11 s on 4 vCPUs (Intel Xeon).", "Our DFT code, r²SCAN DFPT Γ-point phonons, permittivity and Born charges with their ground state (10 atoms, 4×4×4 k-mesh): 1.8 min on 16 vCPUs (AMD EPYC).", "pydefect, finite-size charge corrections, 36 runs: 2 to 4 s each on 4 vCPUs, summing to 86 s.", "Its runs, timed or not, include those on the perfect crystal, and any on an element, but not those behind its hull of competing phases."]}}